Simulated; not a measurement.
{"formula": "Ba6Ag2O", "space_group": "P2_1/c", "property": "band gap", "method": {"name": "HSE06, without phonons or spin–orbit coupling", "program": "dft", "known_error": "In our tests HSE06 closed several narrow gaps, of up to 0.3 eV, and an optical one of 0.75 eV. A zero can also be false where the real crystal has a lower symmetry."}, "notes": ["The calculation keeps the crystal's symmetry, so it could miss a gap that needs orbitals or charges to order, or atoms to pair."], "caution": "The crystal's structure or ground state is in some doubt; see the notes after the results.", "values": {"band_gap_eV": 0.0}, "structure": {"cell": {"a": 7.718, "b": 8.58, "c": 13.233, "beta": 123.94}, "sites": [["Ba", "4e", 0.1174, 0.0288, 0.2322], ["Ba", "4e", 0.2142, 0.7003, 0.0585], ["Ba", "4e", 0.3598, 0.1643, 0.0555], ["Ag", "4e", 0.2946, 0.1045, 0.7495], ["O", "2a", 0, 0, 0]], "relaxed_in": "r²SCAN", "starting_structure": "a calculated one from the Alexandria database"}, "ground_state": {"method": "r²SCAN", "program": "dft", "energy_above_hull_meV_per_atom": 48, "band_gap_eV": 0.0, "magnetic_order": "none", "kind_of_order_is_decided_in_this_method": false}, "notes_on_the_results": {"notes": ["The remaining notes are on the crystal's structure and ground state.", "A rougher run with a net moment of 2 μB held in the primitive cell lay 6.7 meV per atom lower, so a state with moments probably lies lower."]}, "run_times": {"this_property": ["HSE06 single point with band energies (18 atoms, 18 k-points, bands at 14 k-points): 31 s on 32 vCPUs (AMD EPYC).", "HSE06 single point (18 atoms, 18 k-points): 23 s on 32 vCPUs (AMD EPYC).", "Together these used 29 vCPU-minutes."]}}